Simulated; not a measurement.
{"formula": "ScMgNi2", "space_group": "Fm-3m", "property": "optical response and colour of a metal", "method": {"name": "r²SCAN", "program": "dft", "known_error": "In our tests on 21 metals, its reflectance near 633 nm missed the measured one by 4 percentage points in the median, but by 19 to 28 in copper, TiN and AuAl₂, and in an earlier test by 38 in VN."}, "notes": ["The spectrum is that of independent particles, without local fields or spin–orbit coupling. The free electrons' damping isn't calculated, but taken as 0.1 eV. The transitions between bands are smeared by 0.1 eV, and their lifetimes, which would smooth peaks and dips, are left out.", "A reflectance is a flat surface's at normal incidence, and the colour is that of its mirror reflection in daylight. They and ε are means over polarisations. The film is free-standing and has that mean ε, and the sunlight is AM1.5G. The sphere is far smaller than the wavelength, and a value for a range is a mean over photon energy. The dip is the lowest clear local minimum from 390 to 750 nm, and its place is only rough.", "The lowest plasmon is taken as the first energy at which ε₁ rises through zero with an ε₂ under 2, or under 5 if that zero is sharp. The strongest peak of energy loss can lie far higher. Over 8 eV ε₁ often grazes zero, so the plasmon can be many eV wide, and another zero could have counted. Its energy hasn't been tested against measurement."], "structure": {"cell": {"a": 6.166}, "sites": [["Sc", "4a", 0, 0, 0], ["Mg", "4b", 0.5, 0.5, 0.5], ["Ni", "8c", 0.25, 0.25, 0.25]], "relaxed_in": "r²SCAN", "starting_structure": "a calculated one from the Alexandria database"}, "values": {"unscreened_plasma_energy_of_free_electrons_eV": 6.34, "lowest_plasmon_eV": 13.95, "interband_onset_eV": null, "reflectance_percent": {"450 nm": 47, "550 nm": 39, "633 nm": 51, "650 nm": 54}, "permittivity_at_633_nm": {"ε1": -3.8, "ε2": 8.3}, "dip_in_reflectance": {"wavelength_nm": 530, "reflectance_percent": 37}, "interband_ε2": {"0.5 eV": 42, "0.75 eV": 16, "1 eV": 13, "1.25 eV": 7.7, "1.5 eV": 7.3, "2 eV": 7.8, "3 eV": 11, "5 eV": 7.8}, "plasmonic_quality_−ε1/ε2_at_633_nm": 0.46, "colour_CIELAB": {"L*": 71, "a*": 11, "b*": -4, "C*": 12}, "sunlight_absorbed_by_an_opaque_piece_percent": 35, "daylight_through_a_10_nm_film_percent": 44, "absorption_of_a_small_sphere_in_water_um2_per_um3": {"400 to 700 nm": 23, "700 to 1350 nm": 6.6}, "mean_interband_ε2_from_800_to_2500_nm": 14}, "ground_state": {"method": "r²SCAN", "program": "dft", "energy_above_hull_meV_per_atom": 65, "magnetic_order": "none"}, "notes_on_the_results": {"notes": ["The mean ε₁ first rises through zero at 2.25 eV, but with an ε₂ of 8.3 that is too damped to count as a plasmon. The lowest zero that is sharp, or has little loss, is the plasmon at 13.95 eV.", "Up to 8 eV, the mean ε₂ of the transitions between bands has a local peak of 13 at 2.7 eV. It is already over 1 at 0.3 eV, the lowest energy that is looked at, so no onset is given. A clear window, in which it stays under 1 just above the plasmon, is looked for only where the plasmon lies under 5 eV.", "Between 0.5 and 5 eV, a small sphere of it in water absorbs with its most prominent peak at 2.11 eV, where its cross-section for each volume is 26 μm² per μm³ and ε is −1.9 + 8.3i. By 5 eV that cross-section has risen further, to 66. The sphere's plasmon needs ε₁ near −3.5 and a small ε₂."]}, "run_times": {"this_property": ["r²SCAN single point with independent-particle optics (4 atoms, 1,024 k-points, 64 bands, k·p interpolation between the k-points): 19 s on 4 vCPUs (AMD EPYC)."]}}